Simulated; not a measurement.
{"formula": "LiNdTi2O6", "space_group": "Pmc2_1", "property": "phonon spectrum", "method": {"name": "harmonic phonons by finite displacements in r²SCAN", "program": "Our DFT code for the forces and phonopy 4.13 for the interpolation, with our own scripts for the force constants and sums", "known_error": "In our tests of r²SCAN on insulators without moments, the highest optical frequency at Γ, without any longitudinal shift, was typically 1.3% from the measured one (91 crystals) and the entropy at 298 K 1.2% (62), with nine in ten within about 6 and 4%, but one soft polar mode was 30% too low."}, "notes": ["The force constants are from frozen waves at 8 distinct wavevectors, on a superlattice that is at least 10 Å across.", "The LO–TO splitting is from Born charges and ε∞ found by perturbation theory in our DFT code with r²SCAN.", "The optical frequencies at Γ are without the shift of the longitudinal modes.", "The sums over the modes are given whether or not the crystal survives to each temperature, and leave out anharmonicity and thermal expansion.", "The sums also lack the part of the 4f electrons that are held in the core.", "An instability between the calculated wavevectors could be missed, as could a weak one to a uniform strain.", "The Debye temperature is that of a Debye spectrum with the same mean frequency, and can lie far from the usual one, which rests on the sound waves.", "The dispersion's lines are in the reciprocal axes of the conventional cell, and run from Γ up to the wave that doubles the primitive cell. A point with * is interpolated, which is least sure for the lowest branches, and can make a real mode imaginary. At ζ = 0 the longitudinal modes have their shift for that direction.", "Wavevectors q are in the reciprocal axes of the conventional cell.", "Our tests of these vibrations against measurement had no crystal with a partly filled 4f shell in the core.", "The remaining notes are on the crystal's structure and ground state.", "Nd is calculated as trivalent, with its 4f electrons held in the core, so their moment and levels are left out. Its PAW file is pslibrary's, regenerated with an added f projector that was set by agreement with VASP.", "The gap in r²SCAN is usually too narrow, but the 4f levels that are left out, above all Pr's and Tb's, can really lie inside a wide gap, and make the real one narrower still."], "structure": {"cell": {"a": 7.62, "b": 5.329, "c": 5.54}, "sites": [["Li", "2a", 0, 0.2106, 0], ["Nd", "2b", 0.5, 0.2354, 0.0782], ["Ti", "4c", 0.2332, 0.2619, 0.6006], ["O", "2a", 0, 0.1521, 0.6319], ["O", "2b", 0.5, 0.3257, 0.647], ["O", "4c", 0.2135, 0.4439, 0.9342], ["O", "4c", 0.2976, 0.0398, 0.3548]], "relaxed_in": "r²SCAN", "starting_structure": "a calculated one from the Materials Project"}, "values": {"has_imaginary_modes": false, "highest_frequency_cm-1": 874, "optical_frequencies_at_gamma_cm-1": [123, 130, 145, 155, 157, 170, 172, 175, 187, 205, 206, 209, 237, 259, 260, 261, 263, 276, 290, 292, 294, 300, 308, 311, 319, 322, 323, 330, 349, 350, 353, 366, 366, 368, 377, 381, 381, 403, 427, 434, 448, 458, 462, 496, 498, 511, 516, 548, 561, 567, 584, 600, 622, 648, 764, 797, 816], "highest_longitudinal_frequency_at_gamma_cm-1": 872, "frequencies_at_zone_boundary_cm-1": {"q = (1/2, 0, 0)": [64, 66, 116, 130, 132, 141, 144, 146, 175, 181, 198, 200, 220, 226, 231, 233, 253, 255, 261, 267, 281, 291, 293, 308, 314, 316, 317, 328, 336, 339, 339, 342, 352, 356, 363, 363, 365, 368, 397, 408, 414, 419, 437, 453, 459, 493, 493, 511, 526, 535, 546, 552, 592, 594, 625, 631, 665, 801, 818, 874], "q = (1/2, 1/2, 0)": [76, 100, 105, 116, 124, 126, 161, 176, 178, 197, 199, 211, 213, 221, 234, 242, 256, 262, 274, 276, 284, 284, 294, 295, 301, 308, 320, 322, 326, 334, 335, 356, 359, 363, 366, 384, 391, 398, 407, 407, 420, 427, 429, 430, 458, 460, 494, 498, 513, 518, 559, 561, 567, 631, 636, 638, 748, 803, 811, 843], "q = (0, 0, 1/2)": [89, 89, 107, 107, 129, 129, 156, 156, 195, 195, 199, 199, 209, 209, 233, 233, 239, 239, 262, 262, 273, 273, 286, 286, 301, 301, 319, 319, 323, 323, 341, 341, 354, 354, 366, 366, 383, 383, 426, 426, 427, 427, 440, 440, 479, 479, 524, 524, 541, 541, 543, 543, 590, 590, 592, 592, 790, 790, 799, 799], "q = (0, 1/2, 0)": [92, 100, 112, 116, 119, 130, 144, 165, 186, 188, 200, 201, 203, 220, 220, 235, 237, 238, 268, 268, 270, 277, 286, 297, 301, 318, 319, 327, 332, 335, 338, 339, 352, 359, 363, 376, 382, 383, 414, 415, 425, 438, 441, 458, 470, 472, 479, 480, 540, 541, 541, 543, 579, 622, 623, 651, 750, 783, 816, 835], "q = (1/2, 0, 1/2)": [95, 95, 104, 104, 118, 118, 163, 163, 186, 186, 204, 204, 226, 226, 241, 241, 260, 260, 272, 272, 279, 279, 289, 289, 316, 316, 317, 317, 332, 332, 332, 332, 356, 356, 364, 364, 386, 386, 410, 410, 431, 431, 441, 441, 469, 469, 505, 505, 528, 528, 572, 572, 579, 579, 602, 602, 777, 777, 824, 824], "q = (1/2, 1/2, 1/2)": [101, 101, 112, 112, 114, 114, 186, 186, 193, 193, 204, 204, 210, 210, 248, 248, 259, 259, 271, 271, 279, 279, 284, 284, 306, 306, 318, 318, 345, 345, 345, 345, 357, 357, 368, 368, 382, 382, 406, 406, 418, 418, 433, 433, 494, 494, 502, 502, 510, 510, 547, 547, 561, 561, 635, 635, 777, 777, 809, 809], "q = (0, 1/2, 1/2)": [101, 101, 113, 113, 136, 136, 155, 155, 176, 176, 196, 196, 210, 210, 238, 238, 240, 240, 267, 267, 276, 276, 289, 289, 305, 305, 322, 322, 332, 332, 336, 336, 347, 347, 374, 374, 383, 383, 405, 405, 409, 409, 470, 470, 480, 480, 515, 515, 519, 519, 539, 539, 577, 577, 609, 609, 786, 786, 795, 795]}, "dispersion_cm-1": {"(ζ, 0, 0)": {"ζ = 0": [0, 0, 0, 123, 130, 145, 155, 157, 171, 175, 187, 205, 205, 209, 215, 237, 259, 260, 261, 276, 288, 292, 294, 300, 308, 311, 319, 322, 323, 330, 345, 350, 353, 366, 366, 368, 375, 377, 381, 403, 427, 434, 448, 458, 462, 473, 496, 511, 516, 532, 561, 567, 584, 600, 608, 648, 654, 797, 816, 872], "ζ = 1/4*": [43, 44, 77, 127, 130, 144, 149, 154, 173, 191, 192, 204, 208, 212, 224, 234, 249, 257, 267, 277, 280, 290, 293, 299, 312, 315, 316, 327, 329, 330, 342, 348, 356, 359, 365, 366, 368, 378, 382, 411, 423, 431, 433, 458, 462, 481, 496, 509, 523, 532, 555, 559, 589, 596, 616, 640, 661, 799, 817, 873], "ζ = 1/2": [64, 66, 116, 130, 132, 141, 144, 146, 175, 181, 198, 200, 220, 226, 231, 233, 253, 255, 261, 267, 281, 291, 293, 308, 314, 316, 317, 328, 336, 339, 339, 342, 352, 356, 363, 363, 365, 368, 397, 408, 414, 419, 437, 453, 459, 493, 493, 511, 526, 535, 546, 552, 592, 594, 625, 631, 665, 801, 818, 874]}, "(0, ζ, 0)": {"ζ = 0": [0, 0, 0, 123, 130, 147, 155, 157, 170, 172, 176, 187, 205, 206, 219, 237, 259, 260, 263, 263, 279, 290, 292, 294, 308, 311, 312, 319, 323, 327, 349, 350, 353, 366, 366, 368, 377, 381, 381, 403, 427, 434, 448, 457, 462, 495, 496, 498, 516, 527, 548, 567, 584, 600, 622, 648, 747, 764, 816, 835], "ζ = 1/4*": [58, 62, 96, 128, 130, 134, 149, 169, 171, 174, 178, 182, 215, 218, 220, 224, 244, 256, 263, 265, 281, 284, 298, 300, 303, 308, 318, 320, 332, 333, 338, 347, 351, 355, 368, 370, 377, 377, 401, 419, 422, 444, 452, 457, 461, 478, 487, 493, 522, 526, 544, 561, 582, 613, 623, 650, 749, 771, 817, 835], "ζ = 1/2": [92, 100, 112, 116, 119, 130, 144, 165, 186, 188, 200, 201, 203, 220, 220, 235, 237, 238, 268, 268, 270, 277, 286, 297, 301, 318, 319, 327, 332, 335, 338, 339, 352, 359, 363, 376, 382, 383, 414, 415, 425, 438, 441, 458, 470, 472, 479, 480, 540, 541, 541, 543, 579, 622, 623, 651, 750, 783, 816, 835]}, "(0, 0, ζ)": {"ζ = 0": [0, 0, 0, 126, 130, 145, 155, 163, 170, 172, 175, 187, 206, 209, 212, 243, 260, 260, 261, 263, 276, 290, 292, 295, 300, 308, 311, 319, 322, 330, 349, 350, 352, 361, 366, 366, 368, 377, 381, 403, 427, 434, 448, 458, 460, 496, 498, 504, 511, 516, 548, 561, 570, 584, 622, 647, 764, 782, 797, 816], "ζ = 1/4*": [48, 62, 93, 120, 125, 136, 156, 160, 165, 179, 188, 194, 212, 215, 218, 242, 245, 256, 263, 266, 279, 281, 284, 291, 303, 305, 312, 313, 321, 338, 338, 347, 352, 352, 363, 370, 378, 388, 397, 409, 427, 429, 445, 454, 464, 490, 510, 513, 520, 524, 551, 563, 567, 585, 610, 630, 774, 785, 795, 814], "ζ = 1/2": [89, 89, 107, 107, 129, 129, 156, 156, 195, 195, 199, 199, 209, 209, 233, 233, 239, 239, 262, 262, 273, 273, 286, 286, 301, 301, 319, 319, 323, 323, 341, 341, 354, 354, 366, 366, 383, 383, 426, 426, 427, 427, 440, 440, 479, 479, 524, 524, 541, 541, 543, 543, 590, 590, 592, 592, 790, 790, 799, 799]}}, "density_of_states": {"bin_width_cm-1": 50, "percent_of_modes": [0, 3, 7, 8, 10, 12, 13, 11, 8, 6, 7, 5, 4, 0, 1, 3, 3, 0]}, "mean_frequency_cm-1": 365, "mean_frequency_by_element_cm-1": {"Li": 314, "Nd": 148, "Ti": 323, "O": 423}, "debye_temperature_of_the_mean_frequency_K": 699, "widest_gap_cm-1": 0, "zero_point_energy_meV_per_atom": 67.8, "vibrational_free_energy_meV_per_atom": {"50 K": 68, "100 K": 67, "200 K": 59, "298 K": 45, "600 K": -36, "1000 K": -198}, "vibrational_entropy_J_per_K_mol_atoms": {"50 K": 0.7, "100 K": 3.4, "200 K": 10.8, "298 K": 17.7, "600 K": 32.6, "1000 K": 44.8}, "isochoric_heat_capacity_J_per_K_mol_atoms": {"50 K": 1.8, "100 K": 6.7, "200 K": 14.9, "298 K": 19.0, "600 K": 23.1, "1000 K": 24.3}, "isochoric_specific_heat_at_298_K_J_per_g_K": 0.555, "mean_on_site_force_constant_N_per_m": {"Li": 44, "Nd": 243, "Ti": 374, "O": 197}, "rms_displacement_along_one_axis_at_298_K_Å": {"Li": 0.125, "Nd": 0.065, "Ti": 0.063, "O": 0.077}, "rms_displacement_along_one_axis_at_0_K_Å": {"Li": 0.092, "Nd": 0.031, "Ti": 0.038, "O": 0.055}, "rms_displacement_by_axis_at_298_K_Å": {"Li": {"a": 0.125, "b": 0.13, "c": 0.118}, "Nd": {"a": 0.064, "b": 0.065, "c": 0.065}, "Ti": {"a": 0.064, "b": 0.064, "c": 0.061}, "O": {"a": 0.077, "b": 0.076, "c": 0.079}}}, "ground_state": {"method": "r²SCAN", "program": "our DFT code", "energy_above_hull_meV_per_atom": 13, "magnetic_order_without_4f_moments": "none"}, "notes_on_the_results": {"notes": ["The zone's boundary is listed only where a wave doubles the cell. The softest mode there has 58% of its kinetic energy on Nd, 22% on Ti and 20% on O, and moves the atoms mostly along b. Nd moves furthest.", "The spectrum has no gap wider than 6 cm⁻¹."]}, "run_times": {"this_property": ["Our DFT code, r²SCAN single point, 35 runs (20 atoms, 64 k-points): 18 to 45 s each on 4 vCPUs (AMD EPYC), summing to 20 min.", "Our DFT code, r²SCAN single point, 111 runs (40 atoms, 32 k-points): 13 to 25 s each on 16 vCPUs (AMD EPYC), summing to 36 min.", "Our DFT code, r²SCAN DFPT permittivity and Born charges with their ground state (20 atoms, 36 k-points, 144-point k-mesh for the field's response in a reduced basis): 2.0 min on 16 vCPUs (AMD EPYC).", "phonopy, phonon spectrum and thermal properties from given force constants (20 atoms): 4 s on 4 vCPUs (AMD EPYC).", "phonopy, phonon density of states from given force constants (20 atoms): 2 s on 4 vCPUs (AMD EPYC).", "phonopy, phonon dispersion from given force constants (20 atoms): 1 s on 4 vCPUs (AMD EPYC).", "Together these used 11 vCPU-hours."]}}